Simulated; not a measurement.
{"material": "amorphous Ta₀.₈Dy₀.₂O₂.₃ on 4H-SiC", "family": "amorphous insulators on GaN and silicon carbide", "design": {"channel": "4H-SiC", "host": "Ta", "guest": "Dy", "share": 0.2, "nitrogen": 0}, "what": "one periodic stack of amorphous Ta₀.₈Dy₀.₂O₂.₃ and 4H-SiC(0001), with two interfaces", "formula": "Dy6Ta24C120H24O81Si120", "method": "Quenched from the melt with the learned potential PET-MAD, and partly relaxed in r²SCAN (our DFT code) with the channel's inner planes held. The barriers use this stack's line-up, HSE06 edges for the channel, and dielectric-dependent PBE0 edges for the vibrating glass. The channel is two mirrored halves, whose backs are capped with hydrogen and face each other across a gap.", "check_against_measurements": {"summary": "Barriers for holes were compared with 18 photoemission values from three groups, mostly of simple oxides on GaN. A change of insulator within one group's values was 0.63 eV off, against 1.03 eV for predicting no change, but among the metal oxides alone it was hardly better than predicting no change. Barriers for electrons failed the same check (1.6 eV off, no better than no change), and oxynitrides, the interface's own dipole and the other properties are unchecked.", "properties": {"barrier for holes": {"bar": "missed, with an error in a change of 0.63 eV, where 0.5 was allowed and predicting no change gives 1.03", "least_change_taken_as_resolved": "0.65 eV"}}, "failed": {"barrier for electrons": "an error in a change of 1.63 eV, against a bar of 0.50 and 1.60 for predicting no change"}}, "known_limit": "Against 12 measured cases on GaN and SiC, ten of this method's conduction edges were within about 0.8 eV, as often high as low. MgO's was about 3 eV too low, and that of an oxide of Al and Ti 1.5 eV too high. So a change in the barrier for electrons between insulators was no better than predicting none. Where our DFT code holds a lanthanide's 4f shell in the core, it uses pslibrary's PAW files with an added f projector. That projector was set by agreement with VASP, so a repeat in VASP isn't wholly independent.", "caveats": ["The learned potential treated Dy as Y. DFT has Dy with its 4f shell in the core, so the edges leave out any 4f levels.", "By our own rule, a cell is partly crystallised if its cations' strongest Bragg peak is over half a perfect crystal's. Glassy ones have 0.15 to 0.4 of it, and some lie between.", "The hybrid's gaps of these glasses can miss those of real films by about 2 eV either way. Silica's is 9.9 eV against a measured 8.9 (Afanas'ev and Stesmans, 2000), and MgO's barriers on GaN are 2.3 eV for holes and 0.1 for electrons, against a measured 1.2 and 2.8 (Supardan and colleagues, 2019)."], "quench_ps": 13.8, "partly_crystallised": false, "strongest_bragg_peak_of_the_cations": 0.248, "barriers_ev": {"electrons": 0.028, "holes": 2.46}, "r2scan_gap_at_one_k_point_ev": 1.901, "largest_force_left_ev_angstrom": 0.059, "structure_from_learned_potential": {"lattice_angstrom": [[9.228, 5.328, 0.0], [-9.228, 5.328, 0.0], [0.0, 0.0, 45.829]], "sites_fractional": [["Si", 0.9947, 0.4987, 0.5964], ["Si", 0.1637, 0.8366, 0.5985], ["Si", 0.9935, 0.9975, 0.5983], ["Si", 0.1636, 0.337, 0.5979], ["Si", 0.3252, 0.6672, 0.5986], ["Si", 0.3297, 0.171, 0.5996], ["Si", 0.4971, 0.5023, 0.5989], ["Si", 0.6611, 0.8315, 0.5968], ["Si", 0.4994, 0.0011, 0.6002], ["Si", 0.6653, 0.3364, 0.598], ["Si", 0.8338, 0.6682, 0.5985], ["Si", 0.8312, 0.1605, 0.5981], ["C", 0.1616, 0.6684, 0.5842], ["C", 0.3324, 0.0039, 0.586], ["C", 0.1622, 0.1677, 0.5854], ["C", 0.3306, 0.5021, 0.5846], ["C", 0.494, 0.8327, 0.5846], ["C", 0.4967, 0.3347, 0.5849], ["C", 0.6643, 0.6657, 0.5845], ["C", 0.8293, 0.9968, 0.5832], ["C", 0.6662, 0.1676, 0.5851], ["C", 0.8307, 0.5009, 0.5836], ["C", 0.9989, 0.8352, 0.5842], ["C", 0.9964, 0.3312, 0.5842], ["Si", 0.166, 0.6674, 0.5431], ["Si", 0.3335, 0.0011, 0.5439], ["Si", 0.1659, 0.1668, 0.5435], ["Si", 0.3332, 0.5006, 0.5433], ["Si", 0.4987, 0.8333, 0.5434], ["Si", 0.4992, 0.3334, 0.5435], ["Si", 0.6661, 0.6661, 0.5433], ["Si", 0.8327, 0.9994, 0.5427], ["Si", 0.6665, 0.1666, 0.5437], ["Si", 0.8328, 0.5002, 0.5429], ["Si", 0.9998, 0.8336, 0.5432], ["Si", 0.9992, 0.3325, 0.543], ["C", 0.1667, 0.5, 0.5294], ["C", 0.3333, 0.8333, 0.5294], ["C", 0.1667, 1.0, 0.5294], ["C", 0.3333, 0.3333, 0.5294], ["C", 0.5, 0.6667, 0.5294], ["C", 0.5, 0.1667, 0.5294], ["C", 0.6667, 0.5, 0.5294], ["C", 0.8333, 0.8333, 0.5294], ["C", 0.6667, 1.0, 0.5294], ["C", 0.8333, 0.3333, 0.5294], ["C", 0.0, 0.6667, 0.5294], ["C", 0.0, 0.1667, 0.5294], ["Si", 0.1667, 0.5, 0.4881], ["Si", 0.3333, 0.8333, 0.4881], ["Si", 0.1667, 1.0, 0.4881], ["Si", 0.3333, 0.3333, 0.4881], ["Si", 0.5, 0.6667, 0.4881], ["Si", 0.5, 0.1667, 0.4881], ["Si", 0.6667, 0.5, 0.4881], ["Si", 0.8333, 0.8333, 0.4881], ["Si", 0.6667, 1.0, 0.4881], ["Si", 0.8333, 0.3333, 0.4881], ["Si", 0.0, 0.6667, 0.4881], ["Si", 0.0, 0.1667, 0.4881], ["C", 0.1667, 0.6667, 0.4743], ["C", 0.3333, 0.0, 0.4743], ["C", 0.1667, 0.1667, 0.4743], ["C", 0.3333, 0.5, 0.4743], ["C", 0.5, 0.8333, 0.4743], ["C", 0.5, 0.3333, 0.4743], ["C", 0.6667, 0.6667, 0.4743], ["C", 0.8333, 0.0, 0.4743], ["C", 0.6667, 0.1667, 0.4743], ["C", 0.8333, 0.5, 0.4743], ["C", 0.0, 0.8333, 0.4743], ["C", 0.0, 0.3333, 0.4743], ["Si", 0.1667, 0.6667, 0.4331], ["Si", 0.3333, 0.0, 0.4331], ["Si", 0.1667, 0.1667, 0.4331], ["Si", 0.3333, 0.5, 0.4331], ["Si", 0.5, 0.8333, 0.4331], ["Si", 0.5, 0.3333, 0.4331], ["Si", 0.6667, 0.6667, 0.4331], ["Si", 0.8333, 0.0, 0.4331], ["Si", 0.6667, 0.1667, 0.4331], ["Si", 0.8333, 0.5, 0.4331], ["Si", 0.0, 0.8333, 0.4331], ["Si", 0.0, 0.3333, 0.4331], ["C", 1.0, 0.5, 0.4195], ["C", 0.1667, 0.8333, 0.4195], ["C", 0.0, 0.0, 0.4195], ["C", 0.1667, 0.3333, 0.4195], ["C", 0.3333, 0.6667, 0.4195], ["C", 0.3333, 0.1667, 0.4195], ["C", 0.5, 0.5, 0.4195], ["C", 0.6667, 0.8333, 0.4195], ["C", 0.5, 1.0, 0.4195], ["C", 0.6667, 0.3333, 0.4195], ["C", 0.8333, 0.6667, 0.4195], ["C", 0.8333, 0.1667, 0.4195], ["Si", 1.0, 0.5, 0.3782], ["Si", 0.1667, 0.8333, 0.3782], ["Si", 0.0, 0.0, 0.3782], ["Si", 0.1667, 0.3333, 0.3782], ["Si", 0.3333, 0.6667, 0.3782], ["Si", 0.3333, 0.1667, 0.3782], ["Si", 0.5, 0.5, 0.3782], ["Si", 0.6667, 0.8333, 0.3782], ["Si", 0.5, 1.0, 0.3782], ["Si", 0.6667, 0.3333, 0.3782], ["Si", 0.8333, 0.6667, 0.3782], ["Si", 0.8333, 0.1667, 0.3782], ["C", 0.1667, 0.6667, 0.3644], ["C", 0.3333, 0.0, 0.3644], ["C", 0.1667, 0.1667, 0.3644], ["C", 0.3333, 0.5, 0.3644], ["C", 0.5, 0.8333, 0.3644], ["C", 0.5, 0.3333, 0.3644], ["C", 0.6667, 0.6667, 0.3644], ["C", 0.8333, 0.0, 0.3644], ["C", 0.6667, 0.1667, 0.3644], ["C", 0.8333, 0.5, 0.3644], ["C", 0.0, 0.8333, 0.3644], ["C", 0.0, 0.3333, 0.3644], ["H", 0.1667, 0.6667, 0.3411], ["H", 0.3333, 0.0, 0.3411], ["H", 0.1667, 0.1667, 0.3411], ["H", 0.3333, 0.5, 0.3411], ["H", 0.5, 0.8333, 0.3411], ["H", 0.5, 0.3333, 0.3411], ["H", 0.6667, 0.6667, 0.3411], ["H", 0.8333, 0.0, 0.3411], ["H", 0.6667, 0.1667, 0.3411], ["H", 0.8333, 0.5, 0.3411], ["H", 0.0, 0.8333, 0.3411], ["H", 0.0, 0.3333, 0.3411], ["Si", 0.9996, 0.5038, 0.9993], ["Si", 0.1666, 0.8325, 0.9986], ["Si", 0.0012, 0.0077, 0.9989], ["Si", 0.1643, 0.3342, 0.0008], ["Si", 0.3293, 0.6659, 0.0001], ["Si", 0.3288, 0.1656, 0.999], ["Si", 0.4993, 0.5042, 0.0011], ["Si", 0.6658, 0.8365, 0.002], ["Si", 0.5043, 0.0021, 0.9995], ["Si", 0.6612, 0.3328, 0.9984], ["Si", 0.8287, 0.669, 0.9993], ["Si", 0.8301, 0.1709, 0.0035], ["C", 0.1651, 0.6679, 0.014], ["C", 0.3337, 0.9996, 0.0125], ["C", 0.1653, 0.1685, 0.0141], ["C", 0.3314, 0.5011, 0.014], ["C", 0.4974, 0.8329, 0.0136], ["C", 0.4964, 0.3351, 0.0132], ["C", 0.6656, 0.6695, 0.0146], ["C", 0.8334, 0.0023, 0.0143], ["C", 0.6629, 0.1694, 0.0151], ["C", 0.8308, 0.5018, 0.0121], ["C", 0.9995, 0.8366, 0.0116], ["C", 0.9999, 0.3379, 0.0141], ["Si", 0.1665, 0.6671, 0.0549], ["Si", 0.3336, 0.9998, 0.0542], ["Si", 0.1666, 0.1668, 0.0549], ["Si", 0.333, 0.5, 0.0551], ["Si", 0.4991, 0.8333, 0.055], ["Si", 0.4993, 0.3333, 0.0545], ["Si", 0.6666, 0.6669, 0.0554], ["Si", 0.8338, 0.0001, 0.0553], ["Si", 0.6652, 0.1673, 0.0553], ["Si", 0.8328, 0.5002, 0.0541], ["Si", 0.0002, 0.8341, 0.054], ["Si", 0.0004, 0.3349, 0.0552], ["C", 0.1667, 0.5, 0.0686], ["C", 0.3333, 0.8333, 0.0686], ["C", 0.1667, 1.0, 0.0686], ["C", 0.3333, 0.3333, 0.0686], ["C", 0.5, 0.6667, 0.0686], ["C", 0.5, 0.1667, 0.0686], ["C", 0.6667, 0.5, 0.0686], ["C", 0.8333, 0.8333, 0.0686], ["C", 0.6667, 1.0, 0.0686], ["C", 0.8333, 0.3333, 0.0686], ["C", 0.0, 0.6667, 0.0686], ["C", 0.0, 0.1667, 0.0686], ["Si", 0.1667, 0.5, 0.1099], ["Si", 0.3333, 0.8333, 0.1099], ["Si", 0.1667, 1.0, 0.1099], ["Si", 0.3333, 0.3333, 0.1099], ["Si", 0.5, 0.6667, 0.1099], ["Si", 0.5, 0.1667, 0.1099], ["Si", 0.6667, 0.5, 0.1099], ["Si", 0.8333, 0.8333, 0.1099], ["Si", 0.6667, 1.0, 0.1099], ["Si", 0.8333, 0.3333, 0.1099], ["Si", 0.0, 0.6667, 0.1099], ["Si", 0.0, 0.1667, 0.1099], ["C", 0.1667, 0.6667, 0.1236], ["C", 0.3333, 0.0, 0.1236], ["C", 0.1667, 0.1667, 0.1236], ["C", 0.3333, 0.5, 0.1236], ["C", 0.5, 0.8333, 0.1236], ["C", 0.5, 0.3333, 0.1236], ["C", 0.6667, 0.6667, 0.1236], ["C", 0.8333, 0.0, 0.1236], ["C", 0.6667, 0.1667, 0.1236], ["C", 0.8333, 0.5, 0.1236], ["C", 0.0, 0.8333, 0.1236], ["C", 0.0, 0.3333, 0.1236], ["Si", 0.1667, 0.6667, 0.1648], ["Si", 0.3333, 0.0, 0.1648], ["Si", 0.1667, 0.1667, 0.1648], ["Si", 0.3333, 0.5, 0.1648], ["Si", 0.5, 0.8333, 0.1648], ["Si", 0.5, 0.3333, 0.1648], ["Si", 0.6667, 0.6667, 0.1648], ["Si", 0.8333, 0.0, 0.1648], ["Si", 0.6667, 0.1667, 0.1648], ["Si", 0.8333, 0.5, 0.1648], ["Si", 0.0, 0.8333, 0.1648], ["Si", 0.0, 0.3333, 0.1648], ["C", 1.0, 0.5, 0.1784], ["C", 0.1667, 0.8333, 0.1784], ["C", 0.0, 0.0, 0.1784], ["C", 0.1667, 0.3333, 0.1784], ["C", 0.3333, 0.6667, 0.1784], ["C", 0.3333, 0.1667, 0.1784], ["C", 0.5, 0.5, 0.1784], ["C", 0.6667, 0.8333, 0.1784], ["C", 0.5, 1.0, 0.1784], ["C", 0.6667, 0.3333, 0.1784], ["C", 0.8333, 0.6667, 0.1784], ["C", 0.8333, 0.1667, 0.1784], ["Si", 1.0, 0.5, 0.2198], ["Si", 0.1667, 0.8333, 0.2198], ["Si", 0.0, 0.0, 0.2198], ["Si", 0.1667, 0.3333, 0.2198], ["Si", 0.3333, 0.6667, 0.2198], ["Si", 0.3333, 0.1667, 0.2198], ["Si", 0.5, 0.5, 0.2198], ["Si", 0.6667, 0.8333, 0.2198], ["Si", 0.5, 1.0, 0.2198], ["Si", 0.6667, 0.3333, 0.2198], ["Si", 0.8333, 0.6667, 0.2198], ["Si", 0.8333, 0.1667, 0.2198], ["C", 0.1667, 0.6667, 0.2335], ["C", 0.3333, 0.0, 0.2335], ["C", 0.1667, 0.1667, 0.2335], ["C", 0.3333, 0.5, 0.2335], ["C", 0.5, 0.8333, 0.2335], ["C", 0.5, 0.3333, 0.2335], ["C", 0.6667, 0.6667, 0.2335], ["C", 0.8333, 0.0, 0.2335], ["C", 0.6667, 0.1667, 0.2335], ["C", 0.8333, 0.5, 0.2335], ["C", 0.0, 0.8333, 0.2335], ["C", 0.0, 0.3333, 0.2335], ["H", 0.1667, 0.6667, 0.2569], ["H", 0.3333, 0.0, 0.2569], ["H", 0.1667, 0.1667, 0.2569], ["H", 0.3333, 0.5, 0.2569], ["H", 0.5, 0.8333, 0.2569], ["H", 0.5, 0.3333, 0.2569], ["H", 0.6667, 0.6667, 0.2569], ["H", 0.8333, 0.0, 0.2569], ["H", 0.6667, 0.1667, 0.2569], ["H", 0.8333, 0.5, 0.2569], ["H", 0.0, 0.8333, 0.2569], ["H", 0.0, 0.3333, 0.2569], ["O", 0.1932, 0.6542, 0.8604], ["Ta", 0.0859, 0.157, 0.9287], ["O", 0.5035, 0.8684, 0.8596], ["O", 0.4144, 0.4349, 0.7344], ["O", 0.4967, 0.6139, 0.9158], ["Ta", 0.858, 0.8632, 0.8826], ["O", 0.0897, 0.6221, 0.683], ["O", 0.1631, 0.8099, 0.9629], ["Ta", 0.7203, 0.0404, 0.938], ["O", 0.6501, 0.139, 0.8518], ["O", 0.1771, 0.3698, 0.8231], ["O", 0.9955, 0.4849, 0.632], ["Ta", 0.1735, 0.8211, 0.6751], ["O", 0.1702, 0.3561, 0.6346], ["Dy", 0.5745, 0.3511, 0.7274], ["O", 0.0081, 0.6196, 0.9035], ["O", 0.7227, 0.8073, 0.8494], ["Dy", 0.482, 0.16, 0.9356], ["Ta", 0.6887, 0.9815, 0.8395], ["O", 0.1001, 0.8955, 0.7015], ["O", 0.6761, 0.9925, 0.6798], ["O", 0.3565, 0.8836, 0.6867], ["O", 0.0019, 0.6499, 0.8232], ["Ta", 0.1052, 0.4707, 0.6629], ["O", 0.9882, 0.6982, 0.7614], ["O", 0.9383, 0.0538, 0.6932], ["Ta", 0.5982, 0.2766, 0.8587], ["O", 0.6263, 0.6808, 0.7663], ["O", 0.7277, 0.7728, 0.6815], ["O", 0.6406, 0.8798, 0.8044], ["O", 0.7653, 0.4647, 0.8628], ["Ta", 0.8211, 0.9634, 0.6611], ["O", 0.0995, 0.151, 0.7474], ["Ta", 0.3254, 0.4898, 0.9371], ["O", 0.3154, 0.1511, 0.9641], ["O", 0.0817, 0.0807, 0.8369], ["Ta", 0.4092, 0.1456, 0.7883], ["O", 0.9708, 0.7981, 0.8616], ["O", 0.5792, 0.1189, 0.7893], ["O", 0.855, 0.0534, 0.8665], ["Ta", 0.1394, 0.6604, 0.9349], ["O", 0.734, 0.3755, 0.7653], ["Dy", 0.4791, 0.7884, 0.6668], ["O", 0.6363, 0.1029, 0.9129], ["Ta", 0.3362, 0.4548, 0.7987], ["O", 0.2003, 0.5334, 0.9169], ["O", 0.0319, 0.9943, 0.9047], ["O", 0.8396, 0.1482, 0.8148], ["Ta", 0.6918, 0.7389, 0.7245], ["O", 0.5295, 0.0054, 0.9639], ["O", 0.8177, 0.1715, 0.9687], ["O", 0.6426, 0.3209, 0.9636], ["O", 0.1887, 0.2556, 0.6909], ["O", 0.9619, 0.3159, 0.6819], ["O", 0.0146, 0.5214, 0.9634], ["Dy", 0.6915, 0.1901, 0.6626], ["O", 0.3634, 0.304, 0.7869], ["O", 0.5085, 0.0017, 0.6353], ["Ta", 0.3225, 0.8381, 0.8708], ["O", 0.1122, 0.2585, 0.8837], ["O", 0.9735, 0.9879, 0.6339], ["O", 0.2567, 0.941, 0.849], ["O", 0.3055, 0.6626, 0.6341], ["O", 0.8009, 0.6744, 0.9639], ["Ta", 0.0767, 0.9142, 0.827], ["Ta", 0.9739, 0.5618, 0.8621], ["O", 0.8338, 0.1392, 0.6337], ["O", 0.4894, 0.4985, 0.635], ["O", 0.9194, 0.1642, 0.923], ["O", 0.3152, 0.6493, 0.9641], ["O", 0.296, 0.8383, 0.9112], ["O", 0.8501, 0.183, 0.7463], ["O", 0.4985, 0.7273, 0.7175], ["Ta", 0.6893, 0.7218, 0.8043], ["O", 0.0089, 0.0342, 0.9633], ["Dy", 0.6999, 0.5247, 0.666], ["O", 0.6687, 0.3456, 0.6334], ["Dy", 0.0717, 0.9306, 0.7468], ["O", 0.7313, 0.8842, 0.915], ["O", 0.4794, 0.3798, 0.6845], ["Ta", 0.3308, 0.5385, 0.7278], ["O", 0.9073, 0.8473, 0.803], ["O", 0.2889, 0.3117, 0.922], ["O", 0.7798, 0.6887, 0.9051], ["O", 0.217, 0.9834, 0.793], ["Ta", 0.7872, 0.2286, 0.78], ["Ta", 0.0244, 0.2391, 0.8501], ["O", 0.9421, 0.4082, 0.7939], ["O", 0.4861, 0.2515, 0.8265], ["Ta", 0.0222, 0.2142, 0.7199], ["O", 0.1624, 0.8461, 0.6344], ["O", 0.6999, 0.3436, 0.6929], ["O", 0.8399, 0.6663, 0.6333], ["O", 0.8552, 0.8876, 0.7392], ["O", 0.3029, 0.5308, 0.6819], ["O", 0.1684, 0.3383, 0.9649], ["O", 0.4941, 0.5803, 0.8207], ["O", 0.3131, 0.5672, 0.7702], ["O", 0.7209, 0.5852, 0.7184], ["O", 0.6577, 0.8326, 0.6324], ["Ta", 0.3233, 0.3364, 0.6614], ["Ta", 0.8862, 0.5547, 0.7871], ["O", 0.7308, 0.5638, 0.8053], ["O", 0.4816, 0.2302, 0.8903], ["O", 0.3184, 0.1912, 0.6356], ["O", 0.5041, 0.5325, 0.965], ["O", 0.4064, 0.1441, 0.7486], ["Ta", 0.6733, 0.6988, 0.9374], ["O", 0.9668, 0.3849, 0.8582], ["O", 0.1253, 0.4202, 0.7284], ["O", 0.6688, 0.8448, 0.9654]]}, "structure_after_r2scan": {"lattice_angstrom": [[9.228, 5.328, 0.0], [-9.228, 5.328, 0.0], [0.0, 0.0, 45.829]], "sites_fractional": [["Si", 0.9977, 0.497, 0.597], ["Si", 0.166, 0.835, 0.5984], ["Si", 0.9965, 0.9969, 0.5976], ["Si", 0.1679, 0.335, 0.5977], ["Si", 0.3288, 0.6652, 0.5985], ["Si", 0.3326, 0.1684, 0.5985], ["Si", 0.5008, 0.5006, 0.5985], ["Si", 0.6641, 0.8303, 0.5966], ["Si", 0.4998, 0.9978, 0.599], ["Si", 0.6676, 0.3342, 0.5975], ["Si", 0.8365, 0.6669, 0.5982], ["Si", 0.8335, 0.16, 0.5981], ["C", 0.1642, 0.6667, 0.5846], ["C", 0.3337, 0.0015, 0.5854], ["C", 0.165, 0.1662, 0.5851], ["C", 0.3338, 0.5008, 0.5846], ["C", 0.4966, 0.8304, 0.5844], ["C", 0.4994, 0.3333, 0.5845], ["C", 0.667, 0.6648, 0.5845], ["C", 0.8314, 0.9963, 0.5833], ["C", 0.6678, 0.1656, 0.585], ["C", 0.8338, 0.4993, 0.5838], ["C", 0.0012, 0.8341, 0.5842], ["C", 0.9994, 0.3301, 0.5845], ["Si", 0.1662, 0.667, 0.5432], ["Si", 0.3335, 0.0005, 0.5436], ["Si", 0.1663, 0.1665, 0.5433], ["Si", 0.3338, 0.5004, 0.5432], ["Si", 0.499, 0.8325, 0.5432], ["Si", 0.4997, 0.3333, 0.5433], ["Si", 0.6665, 0.6659, 0.5432], ["Si", 0.8329, 0.9993, 0.5427], ["Si", 0.667, 0.1663, 0.5435], ["Si", 0.8335, 0.5, 0.543], ["Si", 0.0002, 0.8334, 0.5431], ["Si", 0.9996, 0.3323, 0.5431], ["C", 0.1667, 0.5, 0.5294], ["C", 0.3333, 0.8333, 0.5294], ["C", 0.1667, 1.0, 0.5294], ["C", 0.3333, 0.3333, 0.5294], ["C", 0.5, 0.6667, 0.5294], ["C", 0.5, 0.1667, 0.5294], ["C", 0.6667, 0.5, 0.5294], ["C", 0.8333, 0.8333, 0.5294], ["C", 0.6667, 1.0, 0.5294], ["C", 0.8333, 0.3333, 0.5294], ["C", 0.0, 0.6667, 0.5294], ["C", 0.0, 0.1667, 0.5294], ["Si", 0.1667, 0.5, 0.4881], ["Si", 0.3333, 0.8333, 0.4881], ["Si", 0.1667, 1.0, 0.4881], ["Si", 0.3333, 0.3333, 0.4881], ["Si", 0.5, 0.6667, 0.4881], ["Si", 0.5, 0.1667, 0.4881], ["Si", 0.6667, 0.5, 0.4881], ["Si", 0.8333, 0.8333, 0.4881], ["Si", 0.6667, 1.0, 0.4881], ["Si", 0.8333, 0.3333, 0.4881], ["Si", 0.0, 0.6667, 0.4881], ["Si", 0.0, 0.1667, 0.4881], ["C", 0.1667, 0.6667, 0.4743], ["C", 0.3333, 0.0, 0.4743], ["C", 0.1667, 0.1667, 0.4743], ["C", 0.3333, 0.5, 0.4743], ["C", 0.5, 0.8333, 0.4743], ["C", 0.5, 0.3333, 0.4743], ["C", 0.6667, 0.6667, 0.4743], ["C", 0.8333, 0.0, 0.4743], ["C", 0.6667, 0.1667, 0.4743], ["C", 0.8333, 0.5, 0.4743], ["C", 0.0, 0.8333, 0.4743], ["C", 0.0, 0.3333, 0.4743], ["Si", 0.1667, 0.6667, 0.4331], ["Si", 0.3333, 0.0, 0.4331], ["Si", 0.1667, 0.1667, 0.4331], ["Si", 0.3333, 0.5, 0.4331], ["Si", 0.5, 0.8333, 0.4331], ["Si", 0.5, 0.3333, 0.4331], ["Si", 0.6667, 0.6667, 0.4331], ["Si", 0.8333, 0.0, 0.4331], ["Si", 0.6667, 0.1667, 0.4331], ["Si", 0.8333, 0.5, 0.4331], ["Si", 0.0, 0.8333, 0.4331], ["Si", 0.0, 0.3333, 0.4331], ["C", 1.0, 0.5, 0.4195], ["C", 0.1667, 0.8333, 0.4195], ["C", 0.0, 0.0, 0.4195], ["C", 0.1667, 0.3333, 0.4195], ["C", 0.3333, 0.6667, 0.4195], ["C", 0.3333, 0.1667, 0.4195], ["C", 0.5, 0.5, 0.4195], ["C", 0.6667, 0.8333, 0.4195], ["C", 0.5, 1.0, 0.4195], ["C", 0.6667, 0.3333, 0.4195], ["C", 0.8333, 0.6667, 0.4195], ["C", 0.8333, 0.1667, 0.4195], ["Si", 1.0, 0.5, 0.3782], ["Si", 0.1667, 0.8333, 0.3782], ["Si", 0.0, 0.0, 0.3782], ["Si", 0.1667, 0.3333, 0.3782], ["Si", 0.3333, 0.6667, 0.3782], ["Si", 0.3333, 0.1667, 0.3782], ["Si", 0.5, 0.5, 0.3782], ["Si", 0.6667, 0.8333, 0.3782], ["Si", 0.5, 1.0, 0.3782], ["Si", 0.6667, 0.3333, 0.3782], ["Si", 0.8333, 0.6667, 0.3782], ["Si", 0.8333, 0.1667, 0.3782], ["C", 0.1667, 0.6667, 0.3644], ["C", 0.3333, 0.0, 0.3644], ["C", 0.1667, 0.1667, 0.3644], ["C", 0.3333, 0.5, 0.3644], ["C", 0.5, 0.8333, 0.3644], ["C", 0.5, 0.3333, 0.3644], ["C", 0.6667, 0.6667, 0.3644], ["C", 0.8333, 0.0, 0.3644], ["C", 0.6667, 0.1667, 0.3644], ["C", 0.8333, 0.5, 0.3644], ["C", 0.0, 0.8333, 0.3644], ["C", 0.0, 0.3333, 0.3644], ["H", 0.1667, 0.6667, 0.3411], ["H", 0.3333, 0.0, 0.3411], ["H", 0.1667, 0.1667, 0.3411], ["H", 0.3333, 0.5, 0.3411], ["H", 0.5, 0.8333, 0.3411], ["H", 0.5, 0.3333, 0.3411], ["H", 0.6667, 0.6667, 0.3411], ["H", 0.8333, 0.0, 0.3411], ["H", 0.6667, 0.1667, 0.3411], ["H", 0.8333, 0.5, 0.3411], ["H", 0.0, 0.8333, 0.3411], ["H", 0.0, 0.3333, 0.3411], ["Si", 0.0012, 0.5022, 0.9992], ["Si", 0.1689, 0.8312, 0.9985], ["Si", 0.0022, 0.0046, 0.9997], ["Si", 0.167, 0.3323, 0.0008], ["Si", 0.3312, 0.6644, 0.0003], ["Si", 0.3289, 0.1632, 0.9985], ["Si", 0.5021, 0.5034, 0.0013], ["Si", 0.6673, 0.8349, 0.0018], ["Si", 0.5069, 0.0004, 0.9995], ["Si", 0.6622, 0.3306, 0.9982], ["Si", 0.8311, 0.6674, 0.9996], ["Si", 0.8327, 0.1705, 0.0029], ["C", 0.1668, 0.6666, 0.0139], ["C", 0.3358, 0.999, 0.0121], ["C", 0.1668, 0.1667, 0.0141], ["C", 0.3334, 0.5, 0.0139], ["C", 0.499, 0.8311, 0.0135], ["C", 0.4971, 0.3331, 0.0127], ["C", 0.6679, 0.6689, 0.0146], ["C", 0.8342, 0.0013, 0.0141], ["C", 0.6656, 0.1684, 0.0148], ["C", 0.832, 0.4997, 0.0119], ["C", 0.0015, 0.8347, 0.0118], ["C", 0.0023, 0.3367, 0.0137], ["Si", 0.1667, 0.6667, 0.0549], ["Si", 0.334, 0.9997, 0.0541], ["Si", 0.1669, 0.1666, 0.055], ["Si", 0.3331, 0.4997, 0.0551], ["Si", 0.4994, 0.8328, 0.055], ["Si", 0.4991, 0.3327, 0.0543], ["Si", 0.6669, 0.667, 0.0554], ["Si", 0.8336, 0.9999, 0.0553], ["Si", 0.6657, 0.1671, 0.0552], ["Si", 0.8329, 0.4996, 0.0541], ["Si", 0.0006, 0.8336, 0.0542], ["Si", 0.0007, 0.3345, 0.0551], ["C", 0.1667, 0.5, 0.0686], ["C", 0.3333, 0.8333, 0.0686], ["C", 0.1667, 1.0, 0.0686], ["C", 0.3333, 0.3333, 0.0686], ["C", 0.5, 0.6667, 0.0686], ["C", 0.5, 0.1667, 0.0686], ["C", 0.6667, 0.5, 0.0686], ["C", 0.8333, 0.8333, 0.0686], ["C", 0.6667, 1.0, 0.0686], ["C", 0.8333, 0.3333, 0.0686], ["C", 0.0, 0.6667, 0.0686], ["C", 0.0, 0.1667, 0.0686], ["Si", 0.1667, 0.5, 0.1099], ["Si", 0.3333, 0.8333, 0.1099], ["Si", 0.1667, 1.0, 0.1099], ["Si", 0.3333, 0.3333, 0.1099], ["Si", 0.5, 0.6667, 0.1099], ["Si", 0.5, 0.1667, 0.1099], ["Si", 0.6667, 0.5, 0.1099], ["Si", 0.8333, 0.8333, 0.1099], ["Si", 0.6667, 1.0, 0.1099], ["Si", 0.8333, 0.3333, 0.1099], ["Si", 0.0, 0.6667, 0.1099], ["Si", 0.0, 0.1667, 0.1099], ["C", 0.1667, 0.6667, 0.1236], ["C", 0.3333, 0.0, 0.1236], ["C", 0.1667, 0.1667, 0.1236], ["C", 0.3333, 0.5, 0.1236], ["C", 0.5, 0.8333, 0.1236], ["C", 0.5, 0.3333, 0.1236], ["C", 0.6667, 0.6667, 0.1236], ["C", 0.8333, 0.0, 0.1236], ["C", 0.6667, 0.1667, 0.1236], ["C", 0.8333, 0.5, 0.1236], ["C", 0.0, 0.8333, 0.1236], ["C", 0.0, 0.3333, 0.1236], ["Si", 0.1667, 0.6667, 0.1648], ["Si", 0.3333, 0.0, 0.1648], ["Si", 0.1667, 0.1667, 0.1648], ["Si", 0.3333, 0.5, 0.1648], ["Si", 0.5, 0.8333, 0.1648], ["Si", 0.5, 0.3333, 0.1648], ["Si", 0.6667, 0.6667, 0.1648], ["Si", 0.8333, 0.0, 0.1648], ["Si", 0.6667, 0.1667, 0.1648], ["Si", 0.8333, 0.5, 0.1648], ["Si", 0.0, 0.8333, 0.1648], ["Si", 0.0, 0.3333, 0.1648], ["C", 1.0, 0.5, 0.1784], ["C", 0.1667, 0.8333, 0.1784], ["C", 0.0, 0.0, 0.1784], ["C", 0.1667, 0.3333, 0.1784], ["C", 0.3333, 0.6667, 0.1784], ["C", 0.3333, 0.1667, 0.1784], ["C", 0.5, 0.5, 0.1784], ["C", 0.6667, 0.8333, 0.1784], ["C", 0.5, 1.0, 0.1784], ["C", 0.6667, 0.3333, 0.1784], ["C", 0.8333, 0.6667, 0.1784], ["C", 0.8333, 0.1667, 0.1784], ["Si", 1.0, 0.5, 0.2198], ["Si", 0.1667, 0.8333, 0.2198], ["Si", 0.0, 0.0, 0.2198], ["Si", 0.1667, 0.3333, 0.2198], ["Si", 0.3333, 0.6667, 0.2198], ["Si", 0.3333, 0.1667, 0.2198], ["Si", 0.5, 0.5, 0.2198], ["Si", 0.6667, 0.8333, 0.2198], ["Si", 0.5, 1.0, 0.2198], ["Si", 0.6667, 0.3333, 0.2198], ["Si", 0.8333, 0.6667, 0.2198], ["Si", 0.8333, 0.1667, 0.2198], ["C", 0.1667, 0.6667, 0.2335], ["C", 0.3333, 0.0, 0.2335], ["C", 0.1667, 0.1667, 0.2335], ["C", 0.3333, 0.5, 0.2335], ["C", 0.5, 0.8333, 0.2335], ["C", 0.5, 0.3333, 0.2335], ["C", 0.6667, 0.6667, 0.2335], ["C", 0.8333, 0.0, 0.2335], ["C", 0.6667, 0.1667, 0.2335], ["C", 0.8333, 0.5, 0.2335], ["C", 0.0, 0.8333, 0.2335], ["C", 0.0, 0.3333, 0.2335], ["H", 0.1667, 0.6667, 0.2569], ["H", 0.3333, 0.0, 0.2569], ["H", 0.1667, 0.1667, 0.2569], ["H", 0.3333, 0.5, 0.2569], ["H", 0.5, 0.8333, 0.2569], ["H", 0.5, 0.3333, 0.2569], ["H", 0.6667, 0.6667, 0.2569], ["H", 0.8333, 0.0, 0.2569], ["H", 0.6667, 0.1667, 0.2569], ["H", 0.8333, 0.5, 0.2569], ["H", 0.0, 0.8333, 0.2569], ["H", 0.0, 0.3333, 0.2569], ["O", 0.2219, 0.6485, 0.8611], ["Ta", 0.1048, 0.1501, 0.9305], ["O", 0.531, 0.8564, 0.8597], ["O", 0.4503, 0.4391, 0.7323], ["O", 0.507, 0.6135, 0.9153], ["Ta", 0.8844, 0.8559, 0.8836], ["O", 0.1211, 0.6289, 0.6833], ["O", 0.1703, 0.8094, 0.9627], ["Ta", 0.7375, 0.0368, 0.9383], ["O", 0.6756, 0.1296, 0.8518], ["O", 0.2102, 0.3524, 0.8238], ["O", 0.0019, 0.481, 0.6328], ["Ta", 0.1974, 0.8257, 0.6747], ["O", 0.1813, 0.352, 0.6345], ["Dy", 0.6037, 0.3463, 0.7272], ["O", 0.0274, 0.6154, 0.9032], ["O", 0.7547, 0.8, 0.849], ["Dy", 0.4872, 0.1493, 0.9362], ["Ta", 0.7159, 0.9713, 0.8399], ["O", 0.1253, 0.8966, 0.7022], ["O", 0.6821, 0.987, 0.6796], ["O", 0.3824, 0.8913, 0.6857], ["O", 0.0332, 0.6459, 0.8237], ["Ta", 0.1254, 0.4737, 0.6618], ["O", 0.0208, 0.685, 0.7608], ["O", 0.9449, 0.0504, 0.693], ["Ta", 0.6225, 0.2663, 0.8592], ["O", 0.6578, 0.6746, 0.7666], ["O", 0.7349, 0.7694, 0.6812], ["O", 0.6735, 0.8738, 0.8043], ["O", 0.7935, 0.4532, 0.862], ["Ta", 0.8287, 0.9627, 0.6607], ["O", 0.1261, 0.1392, 0.7465], ["Ta", 0.337, 0.4868, 0.9371], ["O", 0.3119, 0.1454, 0.9631], ["O", 0.1069, 0.0684, 0.8371], ["Ta", 0.4408, 0.1373, 0.7879], ["O", 0.9985, 0.7922, 0.8625], ["O", 0.6093, 0.1098, 0.7901], ["O", 0.8811, 0.0433, 0.867], ["Ta", 0.1535, 0.6579, 0.9361], ["O", 0.7655, 0.3683, 0.7654], ["Dy", 0.4907, 0.7769, 0.6673], ["O", 0.6472, 0.0907, 0.913], ["Ta", 0.3701, 0.4438, 0.7994], ["O", 0.2086, 0.5262, 0.9172], ["O", 0.0531, 0.9843, 0.9068], ["O", 0.8717, 0.1411, 0.816], ["Ta", 0.712, 0.7303, 0.7239], ["O", 0.5339, 0.0019, 0.964], ["O", 0.8255, 0.1747, 0.9679], ["O", 0.6418, 0.3157, 0.9633], ["O", 0.2066, 0.2435, 0.6907], ["O", 0.9998, 0.3225, 0.6835], ["O", 0.0187, 0.5187, 0.9632], ["Dy", 0.6742, 0.1695, 0.661], ["O", 0.4086, 0.3044, 0.7846], ["O", 0.5042, 0.993, 0.6341], ["Ta", 0.3519, 0.8308, 0.872], ["O", 0.1324, 0.2432, 0.8842], ["O", 0.9785, 0.9899, 0.6333], ["O", 0.2864, 0.9315, 0.8495], ["O", 0.3133, 0.6575, 0.6344], ["O", 0.8082, 0.6728, 0.9641], ["Ta", 0.1061, 0.9042, 0.8275], ["Ta", 0.0018, 0.5541, 0.8625], ["O", 0.8336, 0.1385, 0.6341], ["O", 0.4969, 0.4954, 0.6349], ["O", 0.9388, 0.1576, 0.9234], ["O", 0.3184, 0.6471, 0.9639], ["O", 0.3159, 0.8314, 0.912], ["O", 0.8792, 0.1745, 0.7475], ["O", 0.5183, 0.7252, 0.7187], ["Ta", 0.7203, 0.7134, 0.8047], ["O", 0.0088, 0.0253, 0.964], ["Dy", 0.7148, 0.5157, 0.6653], ["O", 0.6721, 0.34, 0.633], ["Dy", 0.0949, 0.9195, 0.7478], ["O", 0.7551, 0.8823, 0.9152], ["O", 0.4951, 0.3608, 0.6834], ["Ta", 0.3556, 0.5341, 0.7282], ["O", 0.9407, 0.838, 0.802], ["O", 0.3056, 0.3118, 0.9221], ["O", 0.7905, 0.68, 0.9051], ["O", 0.2473, 0.9763, 0.7932], ["Ta", 0.8173, 0.2204, 0.7809], ["Ta", 0.0518, 0.2298, 0.8501], ["O", 0.9728, 0.4005, 0.7948], ["O", 0.5113, 0.2419, 0.8269], ["Ta", 0.0504, 0.2082, 0.7195], ["O", 0.1687, 0.8436, 0.6344], ["O", 0.7212, 0.336, 0.6921], ["O", 0.8448, 0.6653, 0.633], ["O", 0.8792, 0.8749, 0.738], ["O", 0.3241, 0.5228, 0.6822], ["O", 0.1779, 0.3334, 0.9647], ["O", 0.5279, 0.5729, 0.8211], ["O", 0.3441, 0.5545, 0.7714], ["O", 0.7454, 0.5804, 0.7162], ["O", 0.6628, 0.8306, 0.6324], ["Ta", 0.3408, 0.3321, 0.661], ["Ta", 0.9185, 0.5464, 0.7873], ["O", 0.7623, 0.5556, 0.805], ["O", 0.505, 0.2227, 0.8906], ["O", 0.3268, 0.1865, 0.6347], ["O", 0.5111, 0.5328, 0.9651], ["O", 0.4419, 0.1343, 0.7484], ["Ta", 0.6834, 0.696, 0.9372], ["O", 0.9992, 0.379, 0.8582], ["O", 0.1521, 0.4111, 0.7305], ["O", 0.6729, 0.8422, 0.9647]]}, "definitions": "The barrier for holes is the channel's valence edge less the insulator's, and that for electrons is the insulator's conduction edge less the channel's. By our own rule, the glass's valence edge passes over one filled level for every 20 anions, which in oxides usually puts it 0.2 to 0.7 eV under the highest, and with nitrogen can put it further. Its conduction edge passes over up to as many empty levels that are spread over fewer than ten atoms.", "run_times": ["r²SCAN and HSE06 on the channel's crystal in our DFT code (8 atoms): 8 s on 16 vCPUs (Intel Xeon).", "melt, quench and vibrations of the glass with PET-MAD, 6 runs (99 atoms): 904 to 1,791 s each on 4 vCPUs (AMD EPYC, Intel Xeon).", "r²SCAN relaxation of the glass in our DFT code, 6 runs (99 atoms): 197 to 873 s each on 16 vCPUs (Intel Xeon).", "levels of the glass in our DFT code, once with HSE06 and twice with dielectric-dependent PBE0, 6 runs (99 atoms): 336 to 474 s each on 16 vCPUs (Intel Xeon).", "melt and quench of the insulator on the channel with PET-MAD, 10 runs (279 atoms): 509 to 1,966 s each on 16 vCPUs (AMD EPYC, Intel Xeon).", "r²SCAN relaxation of the stack in our DFT code, 10 runs (375 atoms): 226 to 794 s each on 16 vCPUs (Intel Xeon)."]}